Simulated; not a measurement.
{"formula": "LaCo4Sb12", "space_group": "Im-3", "property": "Mössbauer parameters", "of": {"nucleus": "121Sb"}, "method": {"name": "r²SCAN", "program": "dft", "known_error": "In our tests its isomer shifts missed 16 measured ones by 0.5 mm/s on average, and its quadrupole couplings missed 83 measured ones of various elements, three of them Sb's, by 10% in the median."}, "notes": ["The parameters are for atoms at rest. Velocities are for the γ ray of 37.13 keV. The coupling is eQVzz, for the ground level's tabulated quadrupole moment Q of −543 mb (Stone, IAEA, INDC(NDS)-0833, 2021).", "The hyperfine field rests on the calculated magnetic order, leaves out its orbital and dipolar parts, and isn't given as a value. At Sb in Pd₂MnSb it was 15% too large (Phys. Rev. C 13, OSTI 7362589).", "The isomer shift is against InSb, from the density at the nucleus by a straight line that is fitted to the measured shifts of 16 sites. In our tests that line put InSb itself at +0.47 mm/s, and not at zero. How well it ranks similar crystals hasn't been tested.", "Spin–orbit coupling is left out, which can move the gradients at and beside Sb. In our tests it moved some heavy elements' by next to nothing, and Bi's in Bi₂Se₃ by over half.", "The gradients are those of the magnetic state, whose order, uneven filling of the orbitals or slight distortion can give a site a gradient or an asymmetry that the structure's symmetry forbids.", "The remaining notes are on the crystal's structure and ground state.", "r²SCAN puts the magnetic metals Cr, Fe and Co too low in energy beside many of their compounds, so one that has been made can seem unstable, most of all where that element is among its competing phases.", "r²SCAN can give a metal moments that are too large, or that the real one lacks, and can choose the wrong order."], "structure": {"cell": {"a": 9.181}, "sites": [["La", "2a", 0, 0, 0], ["Co", "8c", 0.25, 0.25, 0.25], ["Sb", "24g", 0, 0.1608, 0.3362]], "relaxed_in": "r²SCAN", "starting_structure": "a calculated one from the Alexandria database"}, "values": {"sites": {"Sb": {"isomer_shift_mm_per_s": -0.94, "quadrupole_coupling_mm_per_s": 6.08, "Vzz_1e21_V_per_m2": -13.9, "asymmetry": 0.55, "Vzz_axis": "along ⟨100⟩", "contact_hyperfine_field_T": null}}}, "ground_state": {"method": "r²SCAN", "program": "dft", "energy_above_hull_meV_per_atom": 77, "magnetic_order": "ferromagnetic"}, "notes_on_the_results": {"notes": ["At Sb the calculation gives a contact hyperfine field of +40.7 T, counted as positive along the crystal's net spin moment.", "By Löwdin's projections, Sb's valence shell holds 1.71 s and 3.32 p electrons, of which the p orbital along the axis of Vzz holds 1.20 electrons, and the two across it 1.06 each on average. These counts move charge from anions to cations, so they compare only between sites with like neighbours, and to about 0.03 electron. In our tests an imbalance of under 0.2 electron followed the gradient poorly. In a few test crystals an s electron was worth about −19 mm/s of shift, and a p electron +1."]}, "run_times": {"this_property": ["r²SCAN single point with electric field gradients, 2 runs (17 atoms, spin-polarised): 20 s (256 k-points) and 24 s (8×8×8 k-mesh) on 16 vCPUs (AMD EPYC).", "r²SCAN single point (17 atoms, 256 k-points, spin-polarised): 51 s on 16 vCPUs (Intel Xeon).", "Together these used 25 vCPU-minutes."]}}